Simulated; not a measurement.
{"formula": "AuAsO2", "space_group": "C2", "property": "lattice thermal conductivity", "of": {"temperature_K": 300}, "method": {"name": "the phonons' Boltzmann equation with three-phonon, four-phonon and isotope scattering, and wave-like tunnelling between branches, on forces from r²SCAN+rVV10", "program": "The DFT code, phono3py 4.13 and FourPhonon 1.3, with our own scripts for the force constants", "known_error": "In our test of r²SCAN near 300 K on 44 crystals that are bonded in three dimensions, it lay typically 13% above single crystals' measured values and 50% above polycrystals', and one in ten was off by a factor of 2."}, "notes": ["The crystal is taken as perfectly ordered, and any mixing of its elements on one kind of site, as in a solid solution, would usually lower the conductivity, and greatly if their masses differ widely.", "The conductivity is a mean over directions, for the perfect lattice as it is at 0 K, whether or not that survives to this temperature.", "The force constants were fitted to the forces in 178 randomly displaced supercells, with Born charges found by perturbation theory with r²SCAN.", "The strongest bonds set the cubic forces' share, which says little of a loosely held atom.", "The carriers' medians are weighted by the heat that each mode carries, and that of the free path needn't be the product of the other two. These medians follow whichever modes still carry the heat, so more scattering can raise them.", "The carriers' speed along a direction is only its part that way, and the figures that name no direction are of the mean.", "Branches are counted from the lowest at each wavevector.", "The phonons' mesh has 1,170 wavevectors, and a listed mode's share of the heat is that of all its equivalent wavevectors together. The modes nearest Γ also stand for the longer waves that the mesh misses, so their shares, and those of the lowest frequencies, depend on the mesh. The four-phonon rates are sampled at random, so the lifetime and share of a mode that is scattered mostly that way can be far off.", "Tunnelling between branches is in the conductivity, and is left out of the shares of the heat and of the medians.", "An element's sites are numbered in the order in which the structure lists them.", "Wavevectors q are in the reciprocal axes of the conventional cell.", "The values leave out spin–orbit coupling.", "The remaining notes are on the crystal's structure and ground state.", "In our tests on compounds of Rh, Ir, Pd, Pt or Au with oxygen or a halogen, the gap in r²SCAN+rVV10 was typically 30 to 50% narrower than HSE06's, which may itself be too wide.", "With spin–orbit coupling a gap in r²SCAN+rVV10 is usually too narrow, so it needn't be nearer the real one than the gap without."], "values": {"conductivity_W_per_m_K": 2.4, "conductivity_by_axis_W_per_m_K": {"a": 3.8, "b": 1.9, "c": 1.4}, "isotopically_pure_conductivity_W_per_m_K": 2.4, "conductivity_in_100_nm_grains_W_per_m_K": 1.8, "conductivity_by_axis_within_one_100_nm_grain_W_per_m_K": {"a": 3.0, "b": 1.5, "c": 1.0}, "frequency_below_which_heat_is_carried_in_100_nm_grains_cm-1": {"50%": 45, "90%": 182}, "percent_of_heat_by_the_lowest_three_branches_in_100_nm_grains": 61, "lattice_thermal_diffusivity_mm2_per_s": 1.2, "isochoric_heat_capacity_MJ_per_m3_K": 1.9, "heat_carriers": {"median_free_path_nm": 14, "median_speed_km_per_s": 1.6, "median_lifetime_ps": 9.9, "percent_of_heat_capacity_that_carries_half_the_heat": 2.2}, "heat_carriers_along_the_best_direction": {"median_speed_km_per_s": 1.5, "median_lifetime_ps": 10.0, "percent_of_heat_capacity_that_carries_half_the_heat": 1.4}, "heat_carriers_along_the_worst_direction": {"median_speed_km_per_s": 0.97, "median_lifetime_ps": 12, "percent_of_heat_capacity_that_carries_half_the_heat": 0.74}, "frequency_below_which_heat_is_carried_cm-1": {"50%": 36, "90%": 146}, "percent_of_heat_by_frequency_cm-1": {"0 to 50": 64, "50 to 100": 19, "100 to 150": 7, "150 to 200": 2, "200 to 250": 1, "250 to 300": 1, "over 300": 5}, "percent_of_heat_by_branch": {"1": 16, "2": 29, "3": 24, "4": 6, "5": 4, "6": 4, "7 to 24": 17}, "modes_that_carry_the_most_heat": [{"branch": 3, "at": "q = (1/5, 0, 0)", "equivalent_wavevectors": 2, "frequency_cm-1": 30, "speed_km_per_s": 4.0, "lifetime_ps": 39, "percent_of_heat": 3.1}, {"branch": 3, "at": "q = (1/5, 1/13, 0)", "equivalent_wavevectors": 4, "frequency_cm-1": 32, "speed_km_per_s": 3.3, "lifetime_ps": 25, "percent_of_heat": 2.0}, {"branch": 3, "at": "q = (1/5, 0, −1/9)", "equivalent_wavevectors": 2, "frequency_cm-1": 31, "speed_km_per_s": 3.8, "lifetime_ps": 31, "percent_of_heat": 1.9}, {"branch": 2, "at": "q = (1/5, 0, 0)", "equivalent_wavevectors": 2, "frequency_cm-1": 15, "speed_km_per_s": 2.0, "lifetime_ps": 90, "percent_of_heat": 1.8}, {"branch": 2, "at": "q = (0, 1/13, 1/9)", "equivalent_wavevectors": 4, "frequency_cm-1": 15, "speed_km_per_s": 2.0, "lifetime_ps": 62, "percent_of_heat": 1.7}, {"branch": 2, "at": "q = (0, 1/13, 0)", "equivalent_wavevectors": 2, "frequency_cm-1": 12, "speed_km_per_s": 2.1, "lifetime_ps": 86, "percent_of_heat": 1.5}, {"branch": 3, "at": "q = (0, 1/13, 0)", "equivalent_wavevectors": 2, "frequency_cm-1": 14, "speed_km_per_s": 2.3, "lifetime_ps": 70, "percent_of_heat": 1.4}, {"branch": 3, "at": "q = (1/5, 1/13, −1/9)", "equivalent_wavevectors": 4, "frequency_cm-1": 34, "speed_km_per_s": 3.1, "lifetime_ps": 21, "percent_of_heat": 1.4}], "heat_capacity_weighted_anharmonic_linewidth_percent_of_frequency": 2.4, "cubic_forces_at_classical_thermal_displacements_percent_of_harmonic": 16, "four_phonon_percent_of_heat_carrying_phonons_scattering": 27, "tunnelling_percent_of_conductivity": 6}, "structure": {"cell": {"a": 9.937, "b": 4.522, "c": 6.137, "beta": 93.74}, "sites": [["Au", "4c", 0.0062, 0, 0.2652], ["As", "4c", 0.2043, 0.1966, 0.8267], ["O", "4c", 0.1754, 0.4722, 0.0259], ["O", "4c", 0.1978, 0.8565, 0.3525]], "relaxed_in": "r²SCAN+rVV10", "starting_structure": "a calculated one from the Alexandria database"}, "ground_state": {"method": "r²SCAN+rVV10", "program": "dft", "energy_above_hull_meV_per_atom": 155, "magnetic_order": "none"}, "notes_on_the_results": {"notes": ["The conductivity would be 42% higher without four-phonon scattering, and 1% lower in the relaxation-time approximation.", "Our own correction for the longest sound waves, which phono3py's mesh samples poorly, gives 10% of the conductivity.", "The grains' walls are taken to scatter every phonon. The conductivity in grains includes 0.14 W/(m K) of tunnelling, which was calculated again with the walls' scattering added to the modes' widths. The values by axis within one grain include tunnelling.", "Tunnelling isn't calculated again for the mean values without four-phonon scattering and with one isotope of each element, but is held at 0.14 W/(m K).", "By the fitted force constants, the lowest optical mode at Γ is 56 cm⁻¹, with 64% of its kinetic energy on Au, 23% on O (15% on O1) and 13% on As; and the lowest mode of the waves that double the cell, at q = (1/2, 1/2, 1/2), is 20 cm⁻¹, with 58% of its kinetic energy on Au, 23% on As and 19% on O (13% on O2). Under 40 cm⁻¹ the fit can be off by tens of cm⁻¹, and can hide a weak instability. A mode can be low because its atoms are heavy, so these shares needn't show which atom is held most loosely.", "A separate calculation of its harmonic spectrum, by frozen waves, found no imaginary mode at its own wavevectors."]}, "run_times": {"this_property": ["Drawing of randomly displaced supercells: 1 s on 4 vCPUs (AMD EPYC).", "r²SCAN+rVV10 single point, 124 runs: from 6 s (40 atoms, 2×2×2 k-mesh) to 23 s (32 atoms, 16 k-points) on 16 vCPUs, summing to 19 min.", "r²SCAN+rVV10 single point, 58 runs: from 12 s (24 atoms, 12 k-points) to 25 s (24 atoms, 18 k-points) on 4 vCPUs (Intel Xeon), summing to 16 min.", "r²SCAN DFPT permittivity and Born charges with their ground state (8 atoms, 120 k-points, 360-point k-mesh for the density and further k-points of its own for the field's response): 46 s on 16 vCPUs (Intel Xeon).", "phono3py and FourPhonon, phonon Boltzmann transport with three-phonon scattering and randomly sampled four-phonon processes, after a fit of force constants to given forces (8 atoms, 1,170 three-phonon q-points): 3.7 min on 16 vCPUs (AMD EPYC).", "Together these used 7.3 vCPU-hours."]}}